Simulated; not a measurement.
{"material": "amorphous Y₀.₉B₀.₁O₁.₂₉N₀.₁₄ on 4H-SiC", "family": "amorphous insulators on GaN and silicon carbide", "design": {"channel": "4H-SiC", "host": "Y", "guest": "B", "share": 0.1, "nitrogen": 0.1}, "what": "one periodic stack of amorphous Y₀.₉B₀.₁O₁.₂₉N₀.₁₄ and 4H-SiC(0001), with two interfaces", "formula": "Y35B4C120H24N7O60Si120", "method": "Quenched from the melt with the learned potential PET-MAD, and partly relaxed in r²SCAN with the channel's inner planes held. The barriers use this stack's line-up, HSE06 edges for the channel, and dielectric-dependent PBE0 edges for the vibrating glass. The channel is two mirrored halves, whose backs are capped with hydrogen and face each other across a gap.", "check_against_measurements": {"summary": "Barriers for holes were compared with 18 photoemission values from three groups, mostly of simple oxides on GaN. A change of insulator within one group's values was 0.63 eV off, against 1.03 eV for predicting no change, but among the metal oxides alone it was hardly better than predicting no change. Barriers for electrons failed the same check (1.6 eV off, no better than no change), and oxynitrides, the interface's own dipole and the other properties are unchecked.", "properties": {"barrier for holes": {"bar": "missed, with an error in a change of 0.63 eV, where 0.5 was allowed and predicting no change gives 1.03", "least_change_taken_as_resolved": "0.65 eV"}}, "failed": {"barrier for electrons": "an error in a change of 1.63 eV, against a bar of 0.50 and 1.60 for predicting no change"}}, "known_limit": "Against 12 measured cases on GaN and SiC, ten of this method's conduction edges were within about 0.8 eV, as often high as low. MgO's was about 3 eV too low, and that of an oxide of Al and Ti 1.5 eV too high. So a change in the barrier for electrons between insulators was no better than predicting none.", "caveats": ["By our own rule, a cell is partly crystallised if its cations' strongest Bragg peak is over half a perfect crystal's. Glassy ones have 0.15 to 0.4 of it, and some lie between.", "The hybrid's gaps of these glasses can miss those of real films by about 2 eV either way. Silica's is 9.9 eV against a measured 8.9 (Afanas'ev and Stesmans, 2000), and MgO's barriers on GaN are 2.3 eV for holes and 0.1 for electrons, against a measured 1.2 and 2.8 (Supardan and colleagues, 2019)."], "quench_ps": 13.8, "partly_crystallised": false, "strongest_bragg_peak_of_the_cations": 0.295, "barriers_ev": {"electrons": -0.924, "holes": 2.6}, "r2scan_gap_at_one_k_point_ev": 1.585, "largest_force_left_ev_angstrom": 0.141, "structure_from_learned_potential": {"lattice_angstrom": [[9.228, 5.328, 0.0], [-9.228, 5.328, 0.0], [0.0, 0.0, 45.797]], "sites_fractional": [["Si", 0.9986, 0.5023, 0.5978], ["Si", 0.1675, 0.8501, 0.5969], ["Si", 0.9959, 0.0017, 0.5991], ["Si", 0.1695, 0.3343, 0.5996], ["Si", 0.3284, 0.6711, 0.5963], ["Si", 0.3439, 0.1724, 0.5982], ["Si", 0.5018, 0.5054, 0.5989], ["Si", 0.6626, 0.8329, 0.5992], ["Si", 0.4966, 0.9973, 0.598], ["Si", 0.6695, 0.3418, 0.5974], ["Si", 0.8362, 0.6712, 0.6], ["Si", 0.8301, 0.1716, 0.6016], ["C", 0.1624, 0.6738, 0.5844], ["C", 0.3372, 0.0058, 0.5831], ["C", 0.1691, 0.1672, 0.586], ["C", 0.3326, 0.5026, 0.5851], ["C", 0.4993, 0.8336, 0.5839], ["C", 0.5029, 0.3406, 0.5841], ["C", 0.6688, 0.6702, 0.5852], ["C", 0.83, 0.0035, 0.5861], ["C", 0.6652, 0.1698, 0.5855], ["C", 0.8356, 0.5053, 0.5842], ["C", 0.9965, 0.838, 0.5843], ["C", 0.0011, 0.3347, 0.5859], ["Si", 0.1655, 0.6679, 0.5433], ["Si", 0.3342, 0.0011, 0.5428], ["Si", 0.1669, 0.1665, 0.5441], ["Si", 0.3331, 0.5, 0.5437], ["Si", 0.5004, 0.8335, 0.5431], ["Si", 0.5004, 0.3345, 0.5433], ["Si", 0.6673, 0.6674, 0.5439], ["Si", 0.8325, 0.0006, 0.5443], ["Si", 0.6667, 0.1671, 0.544], ["Si", 0.8337, 0.5012, 0.5434], ["Si", 0.9987, 0.8339, 0.5434], ["Si", 0.9999, 0.333, 0.5441], ["C", 0.1667, 0.5, 0.5298], ["C", 0.3333, 0.8333, 0.5298], ["C", 0.1667, 1.0, 0.5298], ["C", 0.3333, 0.3333, 0.5298], ["C", 0.5, 0.6667, 0.5298], ["C", 0.5, 0.1667, 0.5298], ["C", 0.6667, 0.5, 0.5298], ["C", 0.8333, 0.8333, 0.5298], ["C", 0.6667, 1.0, 0.5298], ["C", 0.8333, 0.3333, 0.5298], ["C", 0.0, 0.6667, 0.5298], ["C", 0.0, 0.1667, 0.5298], ["Si", 0.1667, 0.5, 0.4884], ["Si", 0.3333, 0.8333, 0.4884], ["Si", 0.1667, 1.0, 0.4884], ["Si", 0.3333, 0.3333, 0.4884], ["Si", 0.5, 0.6667, 0.4884], ["Si", 0.5, 0.1667, 0.4884], ["Si", 0.6667, 0.5, 0.4884], ["Si", 0.8333, 0.8333, 0.4884], ["Si", 0.6667, 1.0, 0.4884], ["Si", 0.8333, 0.3333, 0.4884], ["Si", 0.0, 0.6667, 0.4884], ["Si", 0.0, 0.1667, 0.4884], ["C", 0.1667, 0.6667, 0.4747], ["C", 0.3333, 0.0, 0.4747], ["C", 0.1667, 0.1667, 0.4747], ["C", 0.3333, 0.5, 0.4747], ["C", 0.5, 0.8333, 0.4747], ["C", 0.5, 0.3333, 0.4747], ["C", 0.6667, 0.6667, 0.4747], ["C", 0.8333, 0.0, 0.4747], ["C", 0.6667, 0.1667, 0.4747], ["C", 0.8333, 0.5, 0.4747], ["C", 0.0, 0.8333, 0.4747], ["C", 0.0, 0.3333, 0.4747], ["Si", 0.1667, 0.6667, 0.4334], ["Si", 0.3333, 0.0, 0.4334], ["Si", 0.1667, 0.1667, 0.4334], ["Si", 0.3333, 0.5, 0.4334], ["Si", 0.5, 0.8333, 0.4334], ["Si", 0.5, 0.3333, 0.4334], ["Si", 0.6667, 0.6667, 0.4334], ["Si", 0.8333, 0.0, 0.4334], ["Si", 0.6667, 0.1667, 0.4334], ["Si", 0.8333, 0.5, 0.4334], ["Si", 0.0, 0.8333, 0.4334], ["Si", 0.0, 0.3333, 0.4334], ["C", 1.0, 0.5, 0.4198], ["C", 0.1667, 0.8333, 0.4198], ["C", 0.0, 0.0, 0.4198], ["C", 0.1667, 0.3333, 0.4198], ["C", 0.3333, 0.6667, 0.4198], ["C", 0.3333, 0.1667, 0.4198], ["C", 0.5, 0.5, 0.4198], ["C", 0.6667, 0.8333, 0.4198], ["C", 0.5, 1.0, 0.4198], ["C", 0.6667, 0.3333, 0.4198], ["C", 0.8333, 0.6667, 0.4198], ["C", 0.8333, 0.1667, 0.4198], ["Si", 1.0, 0.5, 0.3785], ["Si", 0.1667, 0.8333, 0.3785], ["Si", 0.0, 0.0, 0.3785], ["Si", 0.1667, 0.3333, 0.3785], ["Si", 0.3333, 0.6667, 0.3785], ["Si", 0.3333, 0.1667, 0.3785], ["Si", 0.5, 0.5, 0.3785], ["Si", 0.6667, 0.8333, 0.3785], ["Si", 0.5, 1.0, 0.3785], ["Si", 0.6667, 0.3333, 0.3785], ["Si", 0.8333, 0.6667, 0.3785], ["Si", 0.8333, 0.1667, 0.3785], ["C", 0.1667, 0.6667, 0.3647], ["C", 0.3333, 0.0, 0.3647], ["C", 0.1667, 0.1667, 0.3647], ["C", 0.3333, 0.5, 0.3647], ["C", 0.5, 0.8333, 0.3647], ["C", 0.5, 0.3333, 0.3647], ["C", 0.6667, 0.6667, 0.3647], ["C", 0.8333, 0.0, 0.3647], ["C", 0.6667, 0.1667, 0.3647], ["C", 0.8333, 0.5, 0.3647], ["C", 0.0, 0.8333, 0.3647], ["C", 0.0, 0.3333, 0.3647], ["H", 0.1667, 0.6667, 0.3413], ["H", 0.3333, 0.0, 0.3413], ["H", 0.1667, 0.1667, 0.3413], ["H", 0.3333, 0.5, 0.3413], ["H", 0.5, 0.8333, 0.3413], ["H", 0.5, 0.3333, 0.3413], ["H", 0.6667, 0.6667, 0.3413], ["H", 0.8333, 0.0, 0.3413], ["H", 0.6667, 0.1667, 0.3413], ["H", 0.8333, 0.5, 0.3413], ["H", 0.0, 0.8333, 0.3413], ["H", 0.0, 0.3333, 0.3413], ["Si", 0.9989, 0.5041, 0.9994], ["Si", 0.1641, 0.8355, 0.0013], ["Si", 0.0013, 0.0035, 0.0013], ["Si", 0.1664, 0.3372, 0.9956], ["Si", 0.3373, 0.6778, 0.995], ["Si", 0.3337, 0.1635, 0.9992], ["Si", 0.5002, 0.5039, 0.9947], ["Si", 0.6745, 0.8407, 0.0015], ["Si", 0.508, 0.0058, 0.0012], ["Si", 0.6685, 0.3368, 0.9999], ["Si", 0.837, 0.6719, 0.001], ["Si", 0.834, 0.1709, 0.0021], ["C", 0.1687, 0.6697, 0.0127], ["C", 0.336, 0.0005, 0.014], ["C", 0.1699, 0.1721, 0.0125], ["C", 0.3344, 0.5057, 0.0098], ["C", 0.5029, 0.8362, 0.0132], ["C", 0.4995, 0.3363, 0.0117], ["C", 0.6661, 0.667, 0.0128], ["C", 0.8375, 0.0062, 0.0154], ["C", 0.6688, 0.1727, 0.0151], ["C", 0.8334, 0.5029, 0.014], ["C", 0.0003, 0.8372, 0.0152], ["C", 0.0033, 0.3382, 0.013], ["Si", 0.1677, 0.6668, 0.0542], ["Si", 0.3338, 0.0002, 0.055], ["Si", 0.1677, 0.1687, 0.0543], ["Si", 0.3336, 0.5012, 0.0529], ["Si", 0.4995, 0.8328, 0.0546], ["Si", 0.4996, 0.3345, 0.0539], ["Si", 0.6654, 0.6655, 0.0544], ["Si", 0.8341, 0.001, 0.0558], ["Si", 0.6669, 0.1679, 0.0556], ["Si", 0.8333, 0.5003, 0.055], ["Si", 0.9999, 0.8338, 0.0556], ["Si", 0.0017, 0.3347, 0.0545], ["C", 0.1667, 0.5, 0.0686], ["C", 0.3333, 0.8333, 0.0686], ["C", 0.1667, 1.0, 0.0686], ["C", 0.3333, 0.3333, 0.0686], ["C", 0.5, 0.6667, 0.0686], ["C", 0.5, 0.1667, 0.0686], ["C", 0.6667, 0.5, 0.0686], ["C", 0.8333, 0.8333, 0.0686], ["C", 0.6667, 1.0, 0.0686], ["C", 0.8333, 0.3333, 0.0686], ["C", 0.0, 0.6667, 0.0686], ["C", 0.0, 0.1667, 0.0686], ["Si", 0.1667, 0.5, 0.11], ["Si", 0.3333, 0.8333, 0.11], ["Si", 0.1667, 1.0, 0.11], ["Si", 0.3333, 0.3333, 0.11], ["Si", 0.5, 0.6667, 0.11], ["Si", 0.5, 0.1667, 0.11], ["Si", 0.6667, 0.5, 0.11], ["Si", 0.8333, 0.8333, 0.11], ["Si", 0.6667, 1.0, 0.11], ["Si", 0.8333, 0.3333, 0.11], ["Si", 0.0, 0.6667, 0.11], ["Si", 0.0, 0.1667, 0.11], ["C", 0.1667, 0.6667, 0.1237], ["C", 0.3333, 0.0, 0.1237], ["C", 0.1667, 0.1667, 0.1237], ["C", 0.3333, 0.5, 0.1237], ["C", 0.5, 0.8333, 0.1237], ["C", 0.5, 0.3333, 0.1237], ["C", 0.6667, 0.6667, 0.1237], ["C", 0.8333, 0.0, 0.1237], ["C", 0.6667, 0.1667, 0.1237], ["C", 0.8333, 0.5, 0.1237], ["C", 0.0, 0.8333, 0.1237], ["C", 0.0, 0.3333, 0.1237], ["Si", 0.1667, 0.6667, 0.1649], ["Si", 0.3333, 0.0, 0.1649], ["Si", 0.1667, 0.1667, 0.1649], ["Si", 0.3333, 0.5, 0.1649], ["Si", 0.5, 0.8333, 0.1649], ["Si", 0.5, 0.3333, 0.1649], ["Si", 0.6667, 0.6667, 0.1649], ["Si", 0.8333, 0.0, 0.1649], ["Si", 0.6667, 0.1667, 0.1649], ["Si", 0.8333, 0.5, 0.1649], ["Si", 0.0, 0.8333, 0.1649], ["Si", 0.0, 0.3333, 0.1649], ["C", 1.0, 0.5, 0.1786], ["C", 0.1667, 0.8333, 0.1786], ["C", 0.0, 0.0, 0.1786], ["C", 0.1667, 0.3333, 0.1786], ["C", 0.3333, 0.6667, 0.1786], ["C", 0.3333, 0.1667, 0.1786], ["C", 0.5, 0.5, 0.1786], ["C", 0.6667, 0.8333, 0.1786], ["C", 0.5, 1.0, 0.1786], ["C", 0.6667, 0.3333, 0.1786], ["C", 0.8333, 0.6667, 0.1786], ["C", 0.8333, 0.1667, 0.1786], ["Si", 1.0, 0.5, 0.2199], ["Si", 0.1667, 0.8333, 0.2199], ["Si", 0.0, 0.0, 0.2199], ["Si", 0.1667, 0.3333, 0.2199], ["Si", 0.3333, 0.6667, 0.2199], ["Si", 0.3333, 0.1667, 0.2199], ["Si", 0.5, 0.5, 0.2199], ["Si", 0.6667, 0.8333, 0.2199], ["Si", 0.5, 1.0, 0.2199], ["Si", 0.6667, 0.3333, 0.2199], ["Si", 0.8333, 0.6667, 0.2199], ["Si", 0.8333, 0.1667, 0.2199], ["C", 0.1667, 0.6667, 0.2337], ["C", 0.3333, 0.0, 0.2337], ["C", 0.1667, 0.1667, 0.2337], ["C", 0.3333, 0.5, 0.2337], ["C", 0.5, 0.8333, 0.2337], ["C", 0.5, 0.3333, 0.2337], ["C", 0.6667, 0.6667, 0.2337], ["C", 0.8333, 0.0, 0.2337], ["C", 0.6667, 0.1667, 0.2337], ["C", 0.8333, 0.5, 0.2337], ["C", 0.0, 0.8333, 0.2337], ["C", 0.0, 0.3333, 0.2337], ["H", 0.1667, 0.6667, 0.257], ["H", 0.3333, 0.0, 0.257], ["H", 0.1667, 0.1667, 0.257], ["H", 0.3333, 0.5, 0.257], ["H", 0.5, 0.8333, 0.257], ["H", 0.5, 0.3333, 0.257], ["H", 0.6667, 0.6667, 0.257], ["H", 0.8333, 0.0, 0.257], ["H", 0.6667, 0.1667, 0.257], ["H", 0.8333, 0.5, 0.257], ["H", 0.0, 0.8333, 0.257], ["H", 0.0, 0.3333, 0.257], ["Y", 0.1103, 0.2231, 0.7322], ["Y", 0.1455, 0.7048, 0.6554], ["O", 0.4781, 0.1452, 0.9112], ["O", 0.1706, 0.8816, 0.6318], ["O", 0.998, 0.7613, 0.7602], ["Y", 0.8092, 0.0002, 0.6634], ["O", 0.6118, 0.7367, 0.8518], ["O", 0.1521, 0.8428, 0.9659], ["O", 0.41, 0.8988, 0.8568], ["Y", 0.4497, 0.6533, 0.6632], ["O", 0.9157, 0.2953, 0.9089], ["O", 0.4536, 0.9778, 0.7279], ["O", 0.5537, 0.2941, 0.6931], ["Y", 0.3649, 0.4994, 0.8547], ["Y", 0.2806, 0.7251, 0.7217], ["O", 0.8419, 0.6679, 0.6355], ["O", 0.6192, 0.971, 0.8071], ["O", 0.0819, 0.0706, 0.9083], ["O", 0.1907, 0.7666, 0.8137], ["O", 0.1359, 0.7731, 0.7], ["O", 0.6458, 0.9683, 0.9099], ["O", 0.8144, 0.6307, 0.7099], ["O", 0.6748, 0.3577, 0.6331], ["Y", 0.5982, 0.5547, 0.7354], ["O", 0.1564, 0.3315, 0.8363], ["O", 0.8238, 0.1685, 0.9667], ["O", 0.9906, 0.5065, 0.9639], ["O", 0.001, 0.5022, 0.634], ["Y", 0.4327, 0.1879, 0.7325], ["Y", 0.5029, 0.2655, 0.8719], ["Y", 0.4162, 0.9924, 0.8131], ["Y", 0.5601, 0.7502, 0.9349], ["O", 0.5266, 0.0205, 0.9656], ["Y", 0.1446, 0.5222, 0.9347], ["O", 0.2247, 0.5732, 0.6851], ["Y", 0.1516, 0.5253, 0.7962], ["O", 0.6928, 0.7696, 0.7585], ["O", 0.65, 0.8245, 0.6354], ["B", 0.5508, 0.9628, 0.7103], ["N", 0.5039, 0.504, 0.9554], ["B", 0.9003, 0.5131, 0.8286], ["O", 0.4872, 0.4007, 0.8271], ["B", 0.8249, 0.8964, 0.7636], ["O", 0.5066, 0.8276, 0.6986], ["O", 0.8289, 0.5857, 0.8182], ["Y", 0.1855, 0.7468, 0.8661], ["O", 0.1755, 0.3256, 0.6359], ["Y", 0.6996, 0.5182, 0.9363], ["N", 0.9036, 0.3439, 0.712], ["Y", 0.0297, 0.8374, 0.8062], ["Y", 0.779, 0.6712, 0.8666], ["O", 0.9605, 0.554, 0.8562], ["N", 0.687, 0.0816, 0.6998], ["O", 0.534, 0.563, 0.6934], ["O", 0.679, 0.4574, 0.8885], ["Y", 0.9909, 0.3625, 0.8654], ["Y", 0.0082, 0.856, 0.72], ["Y", 0.9972, 0.8494, 0.9334], ["Y", 0.3383, 0.9388, 0.9385], ["O", 0.4846, 0.9825, 0.6331], ["O", 0.1967, 0.0691, 0.8193], ["B", 0.7911, 0.2139, 0.709], ["Y", 0.6747, 0.5139, 0.6662], ["O", 0.8508, 0.6801, 0.9653], ["O", 0.368, 0.1794, 0.6337], ["Y", 0.2942, 0.2807, 0.7972], ["O", 0.0804, 0.2746, 0.778], ["O", 0.9975, 0.0008, 0.9657], ["N", 0.9016, 0.3947, 0.8129], ["Y", 0.9574, 0.1389, 0.9362], ["O", 0.6796, 0.4212, 0.7563], ["N", 0.1561, 0.3308, 0.9566], ["O", 0.5873, 0.1844, 0.8374], ["N", 0.8221, 0.1776, 0.6393], ["O", 0.2088, 0.5521, 0.8805], ["O", 0.6999, 0.8594, 0.9666], ["Y", 0.6818, 0.1789, 0.9337], ["O", 0.8602, 0.9301, 0.793], ["Y", 0.1881, 0.137, 0.6602], ["O", 0.6752, 0.3376, 0.9637], ["Y", 0.028, 0.3597, 0.6658], ["O", 0.3535, 0.3436, 0.7481], ["O", 0.3298, 0.1414, 0.9634], ["Y", 0.0918, 0.0967, 0.8614], ["O", 0.9894, 0.0039, 0.6355], ["O", 0.1541, 0.803, 0.9085], ["O", 0.7754, 0.7337, 0.9112], ["O", 0.3762, 0.5856, 0.806], ["Y", 0.3195, 0.2893, 0.9337], ["Y", 0.9036, 0.5266, 0.7402], ["O", 0.4414, 0.1698, 0.7823], ["Y", 0.5986, 0.7626, 0.8042], ["O", 0.9127, 0.9855, 0.7418], ["Y", 0.6353, 0.9674, 0.8638], ["O", 0.3126, 0.6756, 0.6314], ["O", 0.3276, 0.3141, 0.8831], ["O", 0.1337, 0.5766, 0.7532], ["N", 0.3442, 0.7007, 0.9565], ["O", 0.9893, 0.8551, 0.854], ["Y", 0.5938, 0.1678, 0.6589], ["O", 0.0253, 0.1696, 0.6865], ["Y", 0.643, 0.3532, 0.8028], ["Y", 0.8777, 0.1591, 0.8049], ["O", 0.2049, 0.0883, 0.7119], ["O", 0.8814, 0.1163, 0.851], ["O", 0.5073, 0.5145, 0.6346]]}, "structure_after_r2scan": {"lattice_angstrom": [[9.228, 5.328, 0.0], [-9.228, 5.328, 0.0], [0.0, 0.0, 45.797]], "sites_fractional": [["Si", 0.9961, 0.4969, 0.5984], ["Si", 0.1647, 0.8465, 0.5977], ["Si", 0.9928, 0.9967, 0.5983], ["Si", 0.1677, 0.329, 0.5998], ["Si", 0.3276, 0.667, 0.5963], ["Si", 0.3414, 0.1691, 0.5982], ["Si", 0.5002, 0.5003, 0.5982], ["Si", 0.6586, 0.8265, 0.5989], ["Si", 0.4927, 0.9923, 0.5981], ["Si", 0.6666, 0.3358, 0.5974], ["Si", 0.8325, 0.6663, 0.6], ["Si", 0.8269, 0.166, 0.6015], ["C", 0.1606, 0.6702, 0.5853], ["C", 0.3338, 0.0017, 0.5835], ["C", 0.1666, 0.1631, 0.5858], ["C", 0.3308, 0.4985, 0.5853], ["C", 0.4969, 0.8301, 0.5839], ["C", 0.5011, 0.3361, 0.584], ["C", 0.6665, 0.666, 0.585], ["C", 0.8269, 0.9987, 0.5861], ["C", 0.6624, 0.1649, 0.5856], ["C", 0.8333, 0.5006, 0.5848], ["C", 0.9944, 0.8333, 0.5845], ["C", 0.9992, 0.3305, 0.5863], ["Si", 0.165, 0.6676, 0.5435], ["Si", 0.3335, 0.0004, 0.543], ["Si", 0.1667, 0.1658, 0.5439], ["Si", 0.3328, 0.4993, 0.5436], ["Si", 0.5, 0.833, 0.5431], ["Si", 0.5002, 0.3338, 0.5431], ["Si", 0.6671, 0.6667, 0.5437], ["Si", 0.8318, 0.9998, 0.5441], ["Si", 0.6661, 0.1661, 0.5439], ["Si", 0.8334, 0.5004, 0.5435], ["Si", 0.9985, 0.8329, 0.5434], ["Si", 0.9996, 0.3322, 0.5442], ["C", 0.1667, 0.5, 0.5298], ["C", 0.3333, 0.8333, 0.5298], ["C", 0.1667, 1.0, 0.5298], ["C", 0.3333, 0.3333, 0.5298], ["C", 0.5, 0.6667, 0.5298], ["C", 0.5, 0.1667, 0.5298], ["C", 0.6667, 0.5, 0.5298], ["C", 0.8333, 0.8333, 0.5298], ["C", 0.6667, 1.0, 0.5298], ["C", 0.8333, 0.3333, 0.5298], ["C", 0.0, 0.6667, 0.5298], ["C", 0.0, 0.1667, 0.5298], ["Si", 0.1667, 0.5, 0.4884], ["Si", 0.3333, 0.8333, 0.4884], ["Si", 0.1667, 1.0, 0.4884], ["Si", 0.3333, 0.3333, 0.4884], ["Si", 0.5, 0.6667, 0.4884], ["Si", 0.5, 0.1667, 0.4884], ["Si", 0.6667, 0.5, 0.4884], ["Si", 0.8333, 0.8333, 0.4884], ["Si", 0.6667, 1.0, 0.4884], ["Si", 0.8333, 0.3333, 0.4884], ["Si", 0.0, 0.6667, 0.4884], ["Si", 0.0, 0.1667, 0.4884], ["C", 0.1667, 0.6667, 0.4747], ["C", 0.3333, 0.0, 0.4747], ["C", 0.1667, 0.1667, 0.4747], ["C", 0.3333, 0.5, 0.4747], ["C", 0.5, 0.8333, 0.4747], ["C", 0.5, 0.3333, 0.4747], ["C", 0.6667, 0.6667, 0.4747], ["C", 0.8333, 0.0, 0.4747], ["C", 0.6667, 0.1667, 0.4747], ["C", 0.8333, 0.5, 0.4747], ["C", 0.0, 0.8333, 0.4747], ["C", 0.0, 0.3333, 0.4747], ["Si", 0.1667, 0.6667, 0.4334], ["Si", 0.3333, 0.0, 0.4334], ["Si", 0.1667, 0.1667, 0.4334], ["Si", 0.3333, 0.5, 0.4334], ["Si", 0.5, 0.8333, 0.4334], ["Si", 0.5, 0.3333, 0.4334], ["Si", 0.6667, 0.6667, 0.4334], ["Si", 0.8333, 0.0, 0.4334], ["Si", 0.6667, 0.1667, 0.4334], ["Si", 0.8333, 0.5, 0.4334], ["Si", 0.0, 0.8333, 0.4334], ["Si", 0.0, 0.3333, 0.4334], ["C", 1.0, 0.5, 0.4198], ["C", 0.1667, 0.8333, 0.4198], ["C", 0.0, 0.0, 0.4198], ["C", 0.1667, 0.3333, 0.4198], ["C", 0.3333, 0.6667, 0.4198], ["C", 0.3333, 0.1667, 0.4198], ["C", 0.5, 0.5, 0.4198], ["C", 0.6667, 0.8333, 0.4198], ["C", 0.5, 1.0, 0.4198], ["C", 0.6667, 0.3333, 0.4198], ["C", 0.8333, 0.6667, 0.4198], ["C", 0.8333, 0.1667, 0.4198], ["Si", 1.0, 0.5, 0.3785], ["Si", 0.1667, 0.8333, 0.3785], ["Si", 0.0, 0.0, 0.3785], ["Si", 0.1667, 0.3333, 0.3785], ["Si", 0.3333, 0.6667, 0.3785], ["Si", 0.3333, 0.1667, 0.3785], ["Si", 0.5, 0.5, 0.3785], ["Si", 0.6667, 0.8333, 0.3785], ["Si", 0.5, 1.0, 0.3785], ["Si", 0.6667, 0.3333, 0.3785], ["Si", 0.8333, 0.6667, 0.3785], ["Si", 0.8333, 0.1667, 0.3785], ["C", 0.1667, 0.6667, 0.3647], ["C", 0.3333, 0.0, 0.3647], ["C", 0.1667, 0.1667, 0.3647], ["C", 0.3333, 0.5, 0.3647], ["C", 0.5, 0.8333, 0.3647], ["C", 0.5, 0.3333, 0.3647], ["C", 0.6667, 0.6667, 0.3647], ["C", 0.8333, 0.0, 0.3647], ["C", 0.6667, 0.1667, 0.3647], ["C", 0.8333, 0.5, 0.3647], ["C", 0.0, 0.8333, 0.3647], ["C", 0.0, 0.3333, 0.3647], ["H", 0.1667, 0.6667, 0.3413], ["H", 0.3333, 0.0, 0.3413], ["H", 0.1667, 0.1667, 0.3413], ["H", 0.3333, 0.5, 0.3413], ["H", 0.5, 0.8333, 0.3413], ["H", 0.5, 0.3333, 0.3413], ["H", 0.6667, 0.6667, 0.3413], ["H", 0.8333, 0.0, 0.3413], ["H", 0.6667, 0.1667, 0.3413], ["H", 0.8333, 0.5, 0.3413], ["H", 0.0, 0.8333, 0.3413], ["H", 0.0, 0.3333, 0.3413], ["Si", 0.997, 0.5, 0.9991], ["Si", 0.1694, 0.8352, 0.0004], ["Si", 0.0027, 0.9988, 0.0013], ["Si", 0.1651, 0.3333, 0.9966], ["Si", 0.3374, 0.6699, 0.9958], ["Si", 0.3352, 0.1626, 0.9998], ["Si", 0.5048, 0.5008, 0.9971], ["Si", 0.6739, 0.8381, 0.001], ["Si", 0.5038, 0.0011, 0.0015], ["Si", 0.6668, 0.3299, 0.001], ["Si", 0.8388, 0.6702, 0.0016], ["Si", 0.8334, 0.1661, 0.0017], ["C", 0.1685, 0.6662, 0.012], ["C", 0.3358, 0.999, 0.0144], ["C", 0.1693, 0.1687, 0.0126], ["C", 0.3352, 0.5007, 0.0105], ["C", 0.5023, 0.8327, 0.0131], ["C", 0.501, 0.3331, 0.0129], ["C", 0.6689, 0.6672, 0.0133], ["C", 0.8381, 0.0024, 0.0149], ["C", 0.6684, 0.1667, 0.015], ["C", 0.8326, 0.4995, 0.0139], ["C", 0.004, 0.8346, 0.0148], ["C", 0.0016, 0.335, 0.0128], ["Si", 0.1675, 0.6663, 0.0541], ["Si", 0.3335, 0.9997, 0.0552], ["Si", 0.1672, 0.1678, 0.0544], ["Si", 0.3335, 0.5001, 0.0533], ["Si", 0.4994, 0.8322, 0.0546], ["Si", 0.4999, 0.3337, 0.0545], ["Si", 0.6662, 0.666, 0.0547], ["Si", 0.8342, 0.0004, 0.0555], ["Si", 0.6668, 0.1667, 0.0556], ["Si", 0.8331, 0.4997, 0.0551], ["Si", 0.0008, 0.8336, 0.0555], ["Si", 0.001, 0.3339, 0.0545], ["C", 0.1667, 0.5, 0.0686], ["C", 0.3333, 0.8333, 0.0686], ["C", 0.1667, 1.0, 0.0686], ["C", 0.3333, 0.3333, 0.0686], ["C", 0.5, 0.6667, 0.0686], ["C", 0.5, 0.1667, 0.0686], ["C", 0.6667, 0.5, 0.0686], ["C", 0.8333, 0.8333, 0.0686], ["C", 0.6667, 1.0, 0.0686], ["C", 0.8333, 0.3333, 0.0686], ["C", 0.0, 0.6667, 0.0686], ["C", 0.0, 0.1667, 0.0686], ["Si", 0.1667, 0.5, 0.11], ["Si", 0.3333, 0.8333, 0.11], ["Si", 0.1667, 1.0, 0.11], ["Si", 0.3333, 0.3333, 0.11], ["Si", 0.5, 0.6667, 0.11], ["Si", 0.5, 0.1667, 0.11], ["Si", 0.6667, 0.5, 0.11], ["Si", 0.8333, 0.8333, 0.11], ["Si", 0.6667, 1.0, 0.11], ["Si", 0.8333, 0.3333, 0.11], ["Si", 0.0, 0.6667, 0.11], ["Si", 0.0, 0.1667, 0.11], ["C", 0.1667, 0.6667, 0.1237], ["C", 0.3333, 0.0, 0.1237], ["C", 0.1667, 0.1667, 0.1237], ["C", 0.3333, 0.5, 0.1237], ["C", 0.5, 0.8333, 0.1237], ["C", 0.5, 0.3333, 0.1237], ["C", 0.6667, 0.6667, 0.1237], ["C", 0.8333, 0.0, 0.1237], ["C", 0.6667, 0.1667, 0.1237], ["C", 0.8333, 0.5, 0.1237], ["C", 0.0, 0.8333, 0.1237], ["C", 0.0, 0.3333, 0.1237], ["Si", 0.1667, 0.6667, 0.1649], ["Si", 0.3333, 0.0, 0.1649], ["Si", 0.1667, 0.1667, 0.1649], ["Si", 0.3333, 0.5, 0.1649], ["Si", 0.5, 0.8333, 0.1649], ["Si", 0.5, 0.3333, 0.1649], ["Si", 0.6667, 0.6667, 0.1649], ["Si", 0.8333, 0.0, 0.1649], ["Si", 0.6667, 0.1667, 0.1649], ["Si", 0.8333, 0.5, 0.1649], ["Si", 0.0, 0.8333, 0.1649], ["Si", 0.0, 0.3333, 0.1649], ["C", 1.0, 0.5, 0.1786], ["C", 0.1667, 0.8333, 0.1786], ["C", 0.0, 0.0, 0.1786], ["C", 0.1667, 0.3333, 0.1786], ["C", 0.3333, 0.6667, 0.1786], ["C", 0.3333, 0.1667, 0.1786], ["C", 0.5, 0.5, 0.1786], ["C", 0.6667, 0.8333, 0.1786], ["C", 0.5, 1.0, 0.1786], ["C", 0.6667, 0.3333, 0.1786], ["C", 0.8333, 0.6667, 0.1786], ["C", 0.8333, 0.1667, 0.1786], ["Si", 1.0, 0.5, 0.2199], ["Si", 0.1667, 0.8333, 0.2199], ["Si", 0.0, 0.0, 0.2199], ["Si", 0.1667, 0.3333, 0.2199], ["Si", 0.3333, 0.6667, 0.2199], ["Si", 0.3333, 0.1667, 0.2199], ["Si", 0.5, 0.5, 0.2199], ["Si", 0.6667, 0.8333, 0.2199], ["Si", 0.5, 1.0, 0.2199], ["Si", 0.6667, 0.3333, 0.2199], ["Si", 0.8333, 0.6667, 0.2199], ["Si", 0.8333, 0.1667, 0.2199], ["C", 0.1667, 0.6667, 0.2337], ["C", 0.3333, 0.0, 0.2337], ["C", 0.1667, 0.1667, 0.2337], ["C", 0.3333, 0.5, 0.2337], ["C", 0.5, 0.8333, 0.2337], ["C", 0.5, 0.3333, 0.2337], ["C", 0.6667, 0.6667, 0.2337], ["C", 0.8333, 0.0, 0.2337], ["C", 0.6667, 0.1667, 0.2337], ["C", 0.8333, 0.5, 0.2337], ["C", 0.0, 0.8333, 0.2337], ["C", 0.0, 0.3333, 0.2337], ["H", 0.1667, 0.6667, 0.257], ["H", 0.3333, 0.0, 0.257], ["H", 0.1667, 0.1667, 0.257], ["H", 0.3333, 0.5, 0.257], ["H", 0.5, 0.8333, 0.257], ["H", 0.5, 0.3333, 0.257], ["H", 0.6667, 0.6667, 0.257], ["H", 0.8333, 0.0, 0.257], ["H", 0.6667, 0.1667, 0.257], ["H", 0.8333, 0.5, 0.257], ["H", 0.0, 0.8333, 0.257], ["H", 0.0, 0.3333, 0.257], ["Y", 0.0883, 0.1753, 0.7327], ["Y", 0.1507, 0.6952, 0.6549], ["O", 0.4762, 0.0901, 0.9052], ["O", 0.1646, 0.8754, 0.6334], ["O", 0.9757, 0.7099, 0.7593], ["Y", 0.8042, 0.9845, 0.6619], ["O", 0.5867, 0.664, 0.8506], ["O", 0.1721, 0.8463, 0.9645], ["O", 0.3747, 0.8375, 0.8548], ["Y", 0.4419, 0.6303, 0.6626], ["O", 0.8674, 0.22, 0.9048], ["O", 0.4384, 0.9401, 0.7296], ["O", 0.5332, 0.2643, 0.6953], ["Y", 0.3503, 0.4637, 0.8557], ["Y", 0.2635, 0.686, 0.722], ["O", 0.8336, 0.6613, 0.6358], ["O", 0.5848, 0.9226, 0.8046], ["O", 0.0613, 0.0377, 0.9043], ["O", 0.1611, 0.7058, 0.8118], ["O", 0.124, 0.7408, 0.7003], ["O", 0.5727, 0.9027, 0.9105], ["O", 0.7969, 0.5816, 0.7097], ["O", 0.6711, 0.3443, 0.6335], ["Y", 0.5706, 0.4958, 0.7341], ["O", 0.1437, 0.2605, 0.8415], ["O", 0.8235, 0.1581, 0.9659], ["O", 0.9835, 0.4976, 0.9633], ["O", 0.9984, 0.4939, 0.6349], ["Y", 0.4096, 0.1408, 0.7331], ["Y", 0.4943, 0.2427, 0.8737], ["Y", 0.3781, 0.935, 0.8124], ["Y", 0.5622, 0.719, 0.9348], ["O", 0.5116, 0.0104, 0.9658], ["Y", 0.1426, 0.5208, 0.9344], ["O", 0.2155, 0.5471, 0.6845], ["Y", 0.1255, 0.471, 0.7946], ["O", 0.6662, 0.7073, 0.7599], ["O", 0.6422, 0.8127, 0.6353], ["B", 0.5328, 0.9266, 0.7107], ["N", 0.5185, 0.5019, 0.9585], ["B", 0.8743, 0.4513, 0.8274], ["O", 0.4594, 0.3397, 0.8286], ["B", 0.7965, 0.8357, 0.7648], ["O", 0.4866, 0.7926, 0.699], ["O", 0.8009, 0.5242, 0.8185], ["Y", 0.1497, 0.6916, 0.8653], ["O", 0.1729, 0.3145, 0.636], ["Y", 0.7122, 0.5053, 0.9386], ["N", 0.8925, 0.3029, 0.7125], ["Y", 0.997, 0.7708, 0.8053], ["Y", 0.7552, 0.6151, 0.8679], ["O", 0.9398, 0.4908, 0.8545], ["N", 0.6693, 0.0451, 0.7003], ["O", 0.5285, 0.5428, 0.6933], ["O", 0.6873, 0.412, 0.8929], ["Y", 0.9733, 0.3047, 0.8645], ["Y", 0.983, 0.8076, 0.7194], ["Y", 0.0064, 0.8359, 0.9337], ["Y", 0.3497, 0.8856, 0.9342], ["O", 0.4773, 0.9746, 0.6335], ["O", 0.1639, 0.0016, 0.8188], ["B", 0.7764, 0.1756, 0.7093], ["Y", 0.6696, 0.4998, 0.6646], ["O", 0.856, 0.6791, 0.9658], ["O", 0.3643, 0.1754, 0.6337], ["Y", 0.2657, 0.2231, 0.7994], ["O", 0.054, 0.2203, 0.7799], ["O", 0.0002, 0.9892, 0.9653], ["N", 0.8736, 0.3343, 0.8112], ["Y", 0.9646, 0.1293, 0.9371], ["O", 0.6556, 0.3655, 0.7566], ["N", 0.1525, 0.3275, 0.9574], ["O", 0.5592, 0.13, 0.8393], ["N", 0.8166, 0.1657, 0.6396], ["O", 0.1821, 0.5019, 0.8802], ["O", 0.6938, 0.8531, 0.9657], ["Y", 0.6708, 0.1612, 0.9346], ["O", 0.8301, 0.8693, 0.7946], ["Y", 0.1793, 0.1037, 0.6596], ["O", 0.6694, 0.3204, 0.9647], ["Y", 0.0242, 0.3404, 0.6653], ["O", 0.3301, 0.2969, 0.7492], ["O", 0.3365, 0.152, 0.9642], ["Y", 0.0344, 0.0195, 0.8581], ["O", 0.9829, 0.9932, 0.6347], ["O", 0.1359, 0.7344, 0.9104], ["O", 0.7723, 0.7058, 0.9106], ["O", 0.3464, 0.5307, 0.8065], ["Y", 0.3332, 0.307, 0.9379], ["Y", 0.8795, 0.4768, 0.7399], ["O", 0.411, 0.1184, 0.7831], ["Y", 0.5699, 0.7138, 0.8058], ["O", 0.885, 0.9305, 0.7436], ["Y", 0.5979, 0.9684, 0.8666], ["O", 0.3153, 0.6701, 0.6317], ["O", 0.3834, 0.3535, 0.8911], ["O", 0.1129, 0.5275, 0.7522], ["N", 0.3432, 0.6817, 0.9569], ["O", 0.9722, 0.7845, 0.8547], ["Y", 0.5913, 0.1544, 0.6593], ["O", 0.0211, 0.1453, 0.6864], ["Y", 0.6139, 0.2959, 0.8029], ["Y", 0.8345, 0.0975, 0.8024], ["O", 0.1796, 0.0411, 0.7137], ["O", 0.8431, 0.0578, 0.8482], ["O", 0.506, 0.5036, 0.6341]]}, "definitions": "The barrier for holes is the channel's valence edge less the insulator's, and that for electrons is the insulator's conduction edge less the channel's. By our own rule, the glass's valence edge passes over one filled level for every 20 anions, which in oxides usually puts it 0.2 to 0.7 eV under the highest, and with nitrogen can put it further. Its conduction edge passes over up to as many empty levels that are spread over fewer than ten atoms.", "run_times": ["r²SCAN and HSE06 on the channel's crystal (8 atoms): 8 s on 16 vCPUs (Intel Xeon).", "melt, quench and vibrations of the glass with PET-MAD, 6 runs (102 atoms): 840 to 2,769 s each on 4 vCPUs (AMD EPYC, Intel Xeon).", "r²SCAN relaxation of the glass in the DFT code, 6 runs (102 atoms): 147 to 374 s each on 16 vCPUs (AMD EPYC, Intel Xeon).", "levels of the glass in the DFT code, once with HSE06 and twice with dielectric-dependent PBE0, 6 runs (102 atoms): 163 to 333 s each on 16 vCPUs (AMD EPYC, Intel Xeon).", "melt and quench of the insulator on the channel with PET-MAD, 10 runs (274 atoms): 671 to 1,818 s each on 16 vCPUs (AMD EPYC, Intel Xeon).", "r²SCAN relaxation of the stack in the DFT code, 10 runs (370 atoms): 213 to 967 s each on 16 vCPUs (AMD EPYC, Intel Xeon)."]}